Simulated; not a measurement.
{"formula": "Hf4V2In5", "space_group": "P2/m", "property": "Bader charges", "method": {"name": "r²SCAN, with Bader's analysis of the density", "program": "our DFT code", "known_error": "In our tests on over 100 crystals, our DFT code's and VASP's mean charges of an element differed by 0.01 e in the median, and by about 0.3 e at most, in perchlorates, where our DFT code's match a calculation with all the electrons."}, "notes": ["Sites are numbered by element in the order of the structure's list, and are given only where an element's atoms differ by 0.05 e or more.", "A Bader charge is not an oxidation state: in a salt it's usually smaller, and in an alloy it also counts how the atoms share the space.", "Our own script averages the atoms' charges, and gives any maximum of the density on a bond between two like atoms of a non-metal or metalloid to those atoms.", "Electrons between the atoms, as in an electride, count as an atom's unless the density has a maximum there.", "The values leave out spin–orbit coupling.", "The remaining notes are on the crystal's structure and ground state.", "r²SCAN can give a metal moments that are too large, or that the real one lacks, and can choose the wrong order."], "structure": {"cell": {"a": 7.681, "b": 3.247, "c": 9.379, "beta": 95.3}, "sites": [["Hf", "2m", 0.269, 0, 0.5652], ["Hf", "2m", 0.3149, 0, 0.1418], ["V", "2n", 0.4318, 0.5, 0.3732], ["In", "1b", 0, 0.5, 0], ["In", "2n", 0.0495, 0.5, 0.3253], ["In", "2n", 0.3435, 0.5, 0.8591]], "relaxed_in": "r²SCAN", "starting_structure": "a calculated one from the Alexandria database"}, "values": {"mean_charges_e": {"Hf": 0.95, "V": -0.4, "In": -0.59}, "charges_of_unlike_sites_e": {"In1": -0.45, "In2": -0.63, "In3": -0.63}, "mean_basin_volumes_Å3": {"Hf": 18.0, "V": 16.7, "In": 25.5}}, "ground_state": {"method": "r²SCAN", "program": "our DFT code", "energy_above_hull_meV_per_atom": 42, "magnetic_order": "antiferromagnetic"}, "run_times": {"this_property": ["Our DFT code, r²SCAN single point with Bader charges (22 atoms, 240 k-points, spin-polarised): 2.7 min on 16 vCPUs (AMD EPYC)."]}}